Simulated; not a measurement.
{"formula": "Mn(OH)Br", "space_group": "C2/m", "property": "relaxed structure and formation energy", "method": {"name": "r²SCAN+U+rVV10 (U = 1.7 eV on Mn)", "program": "dft", "known_error": "On oxides and halides with a U in our tests, it missed measured formation enthalpies by 0.03 eV per atom and volumes by 2% on average. Its competing phases and elements may have used any of our builds. Put on one zero, their energies agreed within 0.13 meV per atom in nine of ten, but about one magnetic run in fifty ended in another state."}, "notes": ["A learned potential took the relaxation's first steps, and DFT finished it. No distortion of lower symmetry was looked for, except any that an order of spins or orbitals brings, so the crystal may be unstable against one.", "The hull is built from a list of measured and predicted phases of these elements, in the same method. Most of those were relaxed by a learned potential and then loosely by DFT, which in a few left the potential's cell as it was.", "The energies of the metals with a U, and of O₂, F₂ and Cl₂, each have a shift that is fitted to measured formation enthalpies.", "The formation energy leaves out zero-point energy, which matters with so much hydrogen.", "Its gap is called direct or indirect in the zone of the magnetic cell, which is twice as large as the crystal's primitive cell and folds its bands.", "In our tests on oxides of divalent Mn or Ni, the gap in r²SCAN with a U was mostly too narrow, by up to 1.8 eV.", "r²SCAN+U+rVV10 can choose the wrong magnetic order, or give one to a crystal that really has none."], "values": {"formation_energy_eV_per_atom": -1.436, "energy_above_hull_meV_per_atom": 0, "band_gap_eV": 3.53, "gap_is_direct": false, "least_direct_gap_eV": 3.57, "density_g_per_cm3": 4.07, "volume_Å3_per_atom": 15.49, "magnetic_order": "antiferromagnetic", "kind_of_order_is_decided_in_this_method": true, "net_moment_μB_per_formula_unit": 0.0, "dimensions_of_bonding": 2, "is_polar": false, "nearest_neighbours_Å": {"O–H": 0.97, "Mn–O": 2.14, "Mn–Br": 2.69}, "neighbours": {"Mn": "3 O (2 at 2.14 and 1 at 2.17 Å) and 3 Br (1 at 2.69 and 2 at 2.79 Å) [MnO₃Br₃ octahedron, angles 81 to 115°]", "O": "1 H at 0.97 Å and 3 Mn (2 at 2.14 and 1 at 2.17 Å)", "H": "1 O at 0.97 Å, facing 2 Br at 2.74 Å (O–H···Br 139°)", "Br": "3 Mn (1 at 2.69 and 2 at 2.79 Å)"}, "shortest_distances_of_other_pairs_Å": {"Mn–Mn": 3.25}, "lowest_mixture_of_other_formulas": [{"formula": "Mn(OH)2", "space_group": "P-3m1", "share_of_atoms": 0.625, "formation_energy_eV_per_atom": -1.465, "structure_is_from": "the Materials Project"}, {"formula": "MnBr2", "space_group": "P-3m1", "share_of_atoms": 0.375, "formation_energy_eV_per_atom": -1.259, "structure_is_from": "the Materials Project"}], "energy_above_that_mixture_meV_per_atom": -48}, "structure": {"cell": {"a": 11.917, "b": 3.613, "c": 6.136, "beta": 110.28}, "sites": [["Mn", "4i", 0.2371, 0, 0.2727], ["O", "4i", 0.3355, 0, 0.643], ["H", "4i", 0.4219, 0, 0.6913], ["Br", "4i", 0.1057, 0, 0.8178]], "relaxed_in": "r²SCAN+U+rVV10 (U = 1.7 eV on Mn)", "before_relaxation": {"source": "a calculated one, made by putting other elements into a structure from the Materials Project or the Crystallography Open Database and relaxing it with the learned potential PET-OMat", "space_group": "C2/m", "cell": {"a": 12.272, "b": 3.66, "c": 6.248, "beta": 108.87}, "sites": [["Mn", "4i", 0.2423, 0, 0.2754], ["O", "4i", 0.3331, 0, 0.6404], ["H", "4i", 0.4173, 0, 0.6904], ["Br", "4i", 0.1088, 0, 0.8273]]}}, "notes_on_the_results": {"notes": ["Through its 3 O and 3 Br, Mn shares edges with 6 Mn.", "The strongest bonds, judged by their lengths, form layers, and the shortest contact between those is H–Br at 2.74 Å. Between atoms other than H it is O–Br at 3.52 Å.", "The formation energy is relative to Mn's fitted energy, O₂'s fitted energy, H₂ molecules and solid Br₂.", "Another structure of this formula, one from Alexandria in space group R3m, lies 37 meV per atom above the crystal.", "The relaxed crystal is itself among the listed phases, one from our own calculations.", "Occupations of the d shells' natural orbitals, out of 1 for each spin, with U = 1.7 eV on Mn: Mn, majority 1.00 × 3, 0.99 × 2 and minority 0.10, 0.09, 0.03, 0.02 × 2."]}, "run_times": {"relaxation_and_ground_state": ["r²SCAN+U+rVV10 single point, 13 runs (spin-polarised): from 5 s (16 atoms, 30 k-points, light settings) to 16 s (8 atoms, 72 k-points, light settings) on 4 vCPUs, summing to 2.2 min.", "r²SCAN+U+rVV10 single point, 5 runs (spin-polarised, light settings): from 5 s (16 atoms, 36 k-points) to 6 s (16 atoms, 32 k-points) on 16 vCPUs, summing to 27 s.", "r²SCAN+U+rVV10 relaxation, 4 runs (spin-polarised): from 10 s (8 atoms, 300 k-points, 2 steps) to 58 s (16 atoms, 180 k-points, 4 steps) on 16 vCPUs, summing to 1.7 min.", "r²SCAN+U+rVV10 single point with band energies, 3 runs (16 atoms, 180 k-points, spin-polarised): from 20 s (bands at 52 k-points) to 46 s (bands at 30 k-points) on 16 vCPUs, summing to 96 s.", "Together these used 69 vCPU-minutes."]}}